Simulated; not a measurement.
{"title": "Solution and diffusion of N in amorphous W₃₆Si₁₄N₅₀", "host": "amorphous W₃₆Si₁₄N₅₀", "guest": "N", "method": "Plane-wave PAW DFT in VASP 6.6.1, as means over periodic cells of 100 to 120 atoms that learned potentials quenched. The learned potential PET-MAD-S 1.6 mapped the guest's sites and hops. r²SCAN chose among them, and relaxed the lowest site and the highest saddle. PBEsol and RPBE are single points on those structures, scaled to their own volumes of the host, and may themselves prefer others. The searches, relaxations and vibrations used 400 eV, the k-point (¼, ¼, ¼), Gaussian smearing of 0.15 eV and, for most elements, cheaper PAW files. The final single points used 500 eV, a shifted 2×2×2 mesh and smearing of 0.1 eV, extrapolated to none, with the files N_GW_new, Si, W_sv. Atoms were moved without spin. r²SCAN's final run was repeated from starting moments for the glass alone, and for another structure if that or a rough test of its own gained over 0.01 eV. The lower counts, and the other methods have no spin. r²SCAN favours moments, so a few μB in a cell needn't mean that the real glass is magnetic. The potential's own forces on the glass alone were subtracted from it, and we added weak springs against the glass's rearrangements, which it puts too low. Sites and tops were ranked by DFT's single points, less the potential's estimate of their further relaxation, and it also chose the steps of DFT's relaxations. The highest saddle was converged on DFT's forces, has a negative curvature along its mode, and was relaxed to both sides. The energies of the other sites and tops are r²SCAN's single points at structures that the potential relaxed, and so are too high, and can lie over the converged saddle. The chain's neighbours and jumps are all the potential's, and its sample of places is spread evenly over the potential's ranking.", "lab_check": "This sort of case hasn't been checked against measurements. For H in metallic glasses, the same calculation mostly gave barriers that were too high, by 30 to 80%, and too low a D.", "known_errors": "Six cells with H, O or F were repeated in r²SCAN in four ways: on a 3×3×3 mesh, at 600 eV with more exact PAW files, relaxed on the final settings, and in a second program (our DFT code). The activation energy of diffusion moved by at most 0.08 eV or 6%, and the solution energy by at most 0.03 eV or 14% for H, and 0.11 eV or 3% for O and F. The search can err by more. A harder map, from another seed, changed neither energy in three cells with H. In six with O or F it left the solution energy alone, and changed the activation energy by −7 to +3%, or once by −13% through a fall of the glass's own. In three with Cl it moved the solution energy by −0.9 to +0.2 eV (up to 70%), and the activation energy by −8 to +39%. Relaxing four more sites in DFT gave a lower total energy in 2 of 12 cells with O or F, by 8 and 24% of the activation energy, perhaps through falls of the glass's own. No other guest had these tests. They came before a further search, with the guest in each host atom's place, which a cell names if it had it. Between the cells of one glass, the activation energy of diffusion has a standard deviation of about 15%. The solution energy's is 0.06 eV for H in alloys and 0.2 eV in nitrides and carbides (of a typical 0.4 eV), 0.2 to 0.3 eV for N, O and F (about 10%), 0.3 to 0.4 eV for B, C and Cl (35 to 50%), and 0.2, 0.45 and 0.7 eV for He, S and Ar (about 20%). Br's is 0.7 eV, as large as its typical value. A smaller difference between two hosts may be chance.", "the_host": {"cells": "3 periodic cells with no surface, chosen from four or five for a low energy and no strong Bragg peak, though so small a cell can be partly ordered or demixed. Learned potentials quenched them from the melt (NEP89, under 1 GPa, at about 100 K/ps; PET-MAD-S 1.6 at about 200 K/ps), with springs to keep hot anions from pairing. The learned PET-MAD-S 1.6 annealed each briefly and kept whichever of 410 or more local disturbances, swaps of unlike atoms among them, lowered it, and r²SCAN relaxed it to about zero stress, in our DFT code, which also gave its density and modulus. Such a glass can still settle further, and a deposited film can be more porous, less pure or crystalline.", "atoms_in_a_cell": {"N": 56, "Si": 16, "W": 40}, "density_g_cm3": 10.64, "rough_bulk_modulus_GPa": 210.0, "N_within_2.2_Å_of_a_Si_by_cell": [3.2, 3.2, 3.1]}, "definitions": "The guest is one added, neutral atom in a cell of fixed size. No atom is taken out, so a slow reaction with the film could end lower. Its solution energy is that of the lowest site found, over the glass and one atom's share of N₂ gas, in the same method. The activation energy of permeation is that of the highest saddle on the lowest chain of hops found that repeats without end, in whichever direction is easiest, from the same zero, and can be negative. That of diffusion is the difference of the two. Both are for a dilute guest that has found the lowest site, with no pores, surfaces or other guests, and none of the three includes vibrations. A chain restores the glass once in each period, so any easier way that leaves it changed, as by trading places with its atoms, is missed. Sites at which the potential shows that the glass has had a fall of its own aren't used. Where DFT still finds that the glass's moves at the site or the saddle lower it without the guest, that energy counts from the lower glass. The guest's own damage can hide such a fall, and none is taken out of the total energies of the chain and the other places. Vibrations are the guest's own, harmonic, with the host held, and at the saddle the two highest count. All three can be real there, since the unstable mode also moves the host. A zero-point term is to be added to its energy. D can be off by several orders of magnitude, and by most when cold. It's the chain's mean squared jump times the quantum harmonic rate from the lowest site over the highest saddle, with no tunnelling, no other sites filled and no other saddles. Its mean over the cells is geometric. A partial volume comes from the rise in pressure and the host's rough bulk modulus, and so does the estimated change at a relaxed volume, which isn't included in any value. Neighbours are at most 15% farther than the nearest atom, or 28% once each distance is divided by the sum of the two covalent radii. atoms_near gives the x, y and z from the guest, in Å, of the atoms within 3.4 Å. Charges are Bader's.", "means_over_the_cells": {"solution_energy_eV": {"r²SCAN": -1.56, "PBEsol": -1.5, "RPBE": -0.92}, "activation_energy_of_permeation_eV": {"r²SCAN": 1.92, "PBEsol": 1.75, "RPBE": 2.13}, "activation_energy_of_diffusion_eV": {"r²SCAN": 3.64, "PBEsol": 3.4, "RPBE": 3.16}, "zero-point_terms_eV": {"r²SCAN": {"solution_energy": 0.04, "activation_energy_of_permeation": 0.01, "activation_energy_of_diffusion": -0.02}}, "log10_of_D_in_m²_per_s": {"25 °C": {"r²SCAN": -68.2, "PBEsol": -64.1, "RPBE": -60.1, "spread": 8.0}, "100 °C": {"r²SCAN": -55.8, "PBEsol": -52.6, "RPBE": -49.4, "spread": 6.4}, "400 °C": {"r²SCAN": -33.9, "PBEsol": -32.1, "RPBE": -30.4, "spread": 3.6}}, "log10_of_the_ideal_gas's_pressure_in_bar_that_half_fills_the_lowest_site": {"25 °C": {"r²SCAN": -43.2, "PBEsol": -41.2, "RPBE": -21.4, "spread": 21.8}, "100 °C": {"r²SCAN": -32.6, "PBEsol": -31.1, "RPBE": -15.2, "spread": 17.4}, "400 °C": {"r²SCAN": -14.0, "PBEsol": -13.1, "RPBE": -4.4, "spread": 9.6}}}, "methods_agree_on_the_sign_of": {"solution_energy": true, "activation_energy_of_permeation": true}, "methods'_spread_as_a_%_of_the_activation_energy_of_diffusion": 13, "by_cell": {"cell 1": {"search": "On the potential, 220 starts, 100 shakes of the lower sites and 685 rough paths gave sites at 150 places over 1 Å apart, and 74 saddles. No saddles were found to join 17 of the paths that were refined, which count by their highest points.", "solution_energy_eV": {"r²SCAN": -1.98, "PBEsol": -1.93, "RPBE": -1.22}, "activation_energy_of_permeation_eV": {"r²SCAN": 2.3, "PBEsol": 2.17, "RPBE": 2.49}, "activation_energy_of_diffusion_eV": {"r²SCAN": 4.28, "PBEsol": 4.09, "RPBE": 3.71}, "r²SCAN": {"lowest_site": {"neighbours_Å": "Si 1.77, W 2.09, W 2.29, W 2.32", "charge_e": -1.74, "cell's_moment_μB": {"with_the_guest": 0.0, "glass_alone": 0.0}, "wavenumbers_per_cm": "426, 475, 709", "partial_volume_Å³": -0.2, "estimated_change_at_a_relaxed_volume_eV": 0.0, "host's_largest_move_Å": "Si 1.11", "without_the_guest": "the glass relaxes to another state, at +0.15 eV on the searches' settings", "atoms_near": "Si -0.33 0.02 1.74; W 1.84 0.63 -0.76; W -0.94 1.18 -1.72; W 0.07 -1.75 -1.53; N 0.55 2.32 -1.06; N -2.14 0.29 1.55; N -1.56 -2.25 -0.01; N 2.58 -0.44 0.86; Si -2.66 -0.84 0.24; Si -0.34 -2.61 1.23; N 0.98 -2.73 0.17; N -0.22 -1.53 2.48; N 2.05 -1.21 -1.78; N -2.71 -0.12 -1.32; N 0.74 0.92 2.86; N -0.52 -0.34 -3.11; N -0.36 2.92 1.39; N -2.17 2.49 -0.61"}, "highest_saddle": {"neighbours_Å": "W 1.78, W 1.95", "charge_e": -1.29, "cell's_moment_μB": {"with_the_guest": 0.0, "glass_alone": 0.0}, "wavenumbers_per_cm": "71i, 415, 942", "partial_volume_Å³": 14.4, "estimated_change_at_a_relaxed_volume_eV": -0.2, "host's_largest_move_Å": "N 0.78", "without_the_guest": "the glass relaxes back", "atoms_near": "W 1.42 1.08 0.10; W -0.98 -1.25 -1.14; W 0.29 -1.19 2.09; N -1.61 1.13 1.46; N -0.65 -2.34 0.65; W -1.62 1.82 -0.62; N 1.11 -1.39 -2.00; N -2.56 -0.10 -0.96; N 1.68 1.52 -1.89; N 3.00 -0.20 -0.10; W -0.12 1.55 2.59; N -1.02 0.04 -2.90; N 1.67 2.07 1.86"}, "total_energies_over_the_lowest_site's_on_the_searches'_settings_eV": {"an_even_sample_of_the_places": [["1 Si, 3 W", 1.97], ["2 W", 3.24], ["4 W", 3.54], ["3 W", 4.27], ["1 N, 2 W", 3.95], ["1 N, 3 W", 4.42], ["1 N, 1 Si, 2 W", 4.16], ["1 N, 2 Si", 4.4], ["1 N, 1 Si, 2 W", 5.08], ["1 N, 3 W", 6.13]], "one_period_of_the_chain": [{"from": "3 W", "site_eV": 4.64, "jump_Å": 1.3, "through": "3 W", "converged_saddle_eV": 4.39}, {"from": "3 W", "site_eV": 4.27, "jump_Å": 2.0, "through": "1 Si, 3 W", "top_eV": 4.22}, {"from": "1 Si, 3 W", "site_eV": 2.48, "jump_Å": 2.2, "through": "1 Si, 3 W", "top_eV": 3.4}, {"from": "4 W", "site_eV": 1.7, "jump_Å": 3.0, "through": "1 Si, 3 W", "top_eV": 3.96}, {"from": "1 Si, 3 W", "site_eV": 2.6, "jump_Å": 3.1, "through": "1 Si, 2 W", "rough_path's_top_eV": 4.34}, {"from": "2 W", "site_eV": 2.64, "jump_Å": 1.0, "through": "3 W", "top_eV": 4.0}, {"from": "3 W", "site_eV": 4.09, "jump_Å": 0.2, "through": "3 W", "top_eV": 3.89}, {"from": "3 W", "site_eV": 3.83, "jump_Å": 1.1, "through": "3 W", "top_eV": 4.05}, {"from": "1 Si, 3 W", "site_eV": 3.2, "jump_Å": 1.4, "through": "1 Si, 2 W", "top_eV": 3.94}, {"from": "1 Si, 3 W", "site_eV": 3.79, "jump_Å": 0.4, "through": "3 W", "top_eV": 3.97}, {"from": "3 W", "site_eV": 3.83, "jump_Å": 0.9, "through": "3 W", "top_eV": 4.17}, {"from": "1 N, 4 W", "site_eV": 3.96, "jump_Å": 1.8, "through": "3 W", "top_eV": 4.71}, {"from": "4 W", "site_eV": 2.41, "jump_Å": 1.5, "through": "3 W", "top_eV": 3.68}, {"from": "4 W", "site_eV": 3.38, "jump_Å": 1.3, "through": "5 W", "rough_path's_top_eV": 4.51}, {"from": "5 W", "site_eV": 4.04, "jump_Å": 0.2, "through": "5 W", "top_eV": 4.25}, {"from": "5 W", "site_eV": 4.01, "jump_Å": 1.2, "through": "4 W", "top_eV": 4.2}, {"from": "1 Si, 4 W", "site_eV": 2.63, "jump_Å": 1.7, "through": "1 Si, 3 W", "rough_path's_top_eV": 3.76}, {"from": "1 Si, 4 W", "site_eV": 4.02, "jump_Å": 1.0, "through": "1 Si, 3 W", "top_eV": 4.1}, {"from": "1 Si, 4 W", "site_eV": 3.85, "jump_Å": 0.8, "through": "1 Si, 4 W", "top_eV": 3.9}, {"from": "1 Si, 3 W", "site_eV": 3.22, "jump_Å": 1.2, "through": "1 Si, 3 W", "top_eV": 3.74}, {"from": "2 Si, 2 W", "site_eV": 2.73, "jump_Å": 1.2, "through": "1 Si, 2 W", "top_eV": 2.98}, {"from": "1 Si, 2 W", "site_eV": 2.32, "jump_Å": 1.2, "through": "1 Si, 3 W", "top_eV": 3.82}, {"from": "1 Si, 2 W", "site_eV": 3.74, "jump_Å": 0.9, "through": "1 Si, 2 W", "top_eV": 3.7}, {"from": "1 Si, 3 W", "site_eV": 2.02, "jump_Å": 1.2, "through": "1 Si, 2 W", "top_eV": 3.48}, {"from": "1 Si, 3 W", "site_eV": 3.33, "jump_Å": 1.3, "through": "1 Si, 3 W", "top_eV": 4.24}, {"from": "4 W", "site_eV": 2.84, "jump_Å": 0.1, "through": "4 W", "top_eV": 2.93}, {"from": "4 W", "site_eV": 2.91, "jump_Å": 1.4, "through": "4 W", "top_eV": 3.73}, {"from": "5 W", "site_eV": 2.78, "jump_Å": 0.6, "saddle": "none on the potential"}, {"from": "5 W", "site_eV": 3.55, "jump_Å": 1.5, "through": "4 W", "top_eV": 4.16}, {"from": "4 W", "site_eV": 3.32, "jump_Å": 0.1, "through": "4 W", "top_eV": 3.38}, {"from": "4 W", "site_eV": 3.4, "jump_Å": 1.5, "through": "3 W", "top_eV": 4.58}, {"from": "3 W", "site_eV": 4.6, "jump_Å": 0.3, "through": "3 W", "top_eV": 4.51}]}}}, "cell 2": {"search": "On the potential, 220 starts, 100 shakes of the lower sites and 779 rough paths gave sites at 160 places over 1 Å apart, and 66 saddles. No saddles were found to join 26 of the paths that were refined, which count by their highest points. Of its 299 minima, 18 weren't used, as the glass there had made a move that, on the potential, also lowers it without the guest.", "solution_energy_eV": {"r²SCAN": -1.24, "PBEsol": -1.2, "RPBE": -0.67}, "no_activation_energy": "DFT converged no saddle at the highest top of the lowest chain. r²SCAN's single point at the potential's structure for that top lies 4.06 eV over the lowest site, in total energy on the searches' settings.", "r²SCAN": {"lowest_site": {"neighbours_Å": "Si 1.69, Si 1.74, W 2.15, W 2.30", "charge_e": -1.97, "cell's_moment_μB": {"with_the_guest": 0.0, "glass_alone": 0.64}, "wavenumbers_per_cm": "430, 634, 977", "partial_volume_Å³": 4.6, "estimated_change_at_a_relaxed_volume_eV": -0.06, "host's_largest_move_Å": "N 1.23", "without_the_guest": "the glass relaxes to another state, at -0.78 eV on the searches' settings, and with only some of those moves to one at -0.87", "atoms_near": "Si 0.56 0.26 1.57; Si 0.64 0.82 -1.39; W -1.56 -1.29 -0.72; W 1.32 -1.87 -0.27; N -0.86 0.33 -2.25; N 2.08 -0.62 1.38; N 1.92 -0.37 -1.71; N -0.33 -0.92 2.46; N -0.07 -2.27 -1.86; N 0.86 1.79 2.18; N -1.87 2.32 -0.53; N -3.03 0.02 -0.02; N 0.99 2.46 -1.61; W -0.96 -2.75 1.41; Si -2.00 1.70 -2.16"}, "total_energies_over_the_lowest_site's_on_the_searches'_settings_eV": {"an_even_sample_of_the_places": [["1 Si, 3 W", 2.33], ["6 W", 2.5], ["4 W", 3.48], ["2 W", 3.34], ["1 N, 3 W", 4.26], ["1 N, 3 W", 4.32], ["1 N, 3 W", 4.94], ["1 N, 2 W", 5.37], ["1 N, 3 W", 5.68], ["1 N, 2 W", 6.07]]}}}, "cell 3": {"search": "On the potential, 220 starts, 100 shakes of the lower sites and 334 rough paths gave sites at 156 places over 1 Å apart, and 30 saddles. No saddles were found to join 3 of the paths that were refined, which count by their highest points. Of its 234 minima, 6 weren't used, as the glass there had made a move that, on the potential, also lowers it without the guest.", "solution_energy_eV": {"r²SCAN": -1.46, "PBEsol": -1.38, "RPBE": -0.86}, "activation_energy_of_permeation_eV": {"PBEsol": 1.32, "RPBE": 1.76}, "activation_energy_of_diffusion_eV": {"r²SCAN": 3.0, "PBEsol": 2.7, "RPBE": 2.62}, "r²SCAN": {"lowest_site": {"neighbours_Å": "Si 1.69, W 1.87, W 2.17", "charge_e": -1.68, "cell's_moment_μB": {"with_the_guest": 0.0, "glass_alone": 0.0}, "wavenumbers_per_cm": "365, 567, 964", "partial_volume_Å³": 5.8, "estimated_change_at_a_relaxed_volume_eV": -0.05, "host's_largest_move_Å": "Si 0.35", "without_the_guest": "the glass relaxes back", "atoms_near": "Si 1.53 0.34 0.62; W -1.71 0.01 0.75; W -0.87 0.44 -1.94; N -1.86 1.64 -0.70; N 2.55 0.39 -0.77; N 1.90 -0.88 1.78; N -0.90 -0.64 2.55; N -1.00 -1.64 -2.02; N 1.23 -2.44 -0.69; N 1.55 1.74 1.65; N 0.72 1.75 -2.27; N -2.44 -1.96 0.23; W -0.96 -3.04 -0.37; W 0.94 -1.95 -2.46"}, "highest_saddle": {"neighbours_Å": "W 1.86, W 1.99, W 2.10, W 2.23", "charge_e": -1.42, "cell's_moment_μB": {"with_the_guest": 0.0, "glass_alone": 0.0}, "wavenumbers_per_cm": "440, 630, 841", "partial_volume_Å³": 15.2, "estimated_change_at_a_relaxed_volume_eV": -0.19, "host's_largest_move_Å": "W 0.48", "without_the_guest": "the glass relaxes back", "atoms_near": "W 1.83 -0.11 -0.33; W -1.26 -1.46 -0.48; W -0.19 0.68 -1.97; W 0.12 -0.19 2.22; N -1.70 -0.84 1.48; N -0.51 1.88 1.41; N -2.17 0.28 -1.44; Si 0.71 2.58 0.30; N 1.86 -1.32 1.58; W -1.90 2.07 -0.30; N 2.24 1.66 0.51; N 1.82 0.07 -2.26; Si 0.68 -3.00 0.15"}, "total_energies_over_the_lowest_site's_on_the_searches'_settings_eV": {"an_even_sample_of_the_places": [["5 W", 1.77], ["1 N, 3 W", 1.91], ["1 N, 2 W", 2.95], ["1 Si, 2 W", 2.88], ["1 N, 1 Si, 2 W", 3.5], ["1 N, 1 Si, 2 W", 3.44], ["1 N, 3 W", 4.83], ["1 N, 1 Si, 1 W", 4.51], ["1 N, 1 W", 4.73], ["1 Si, 3 W", 6.24]], "one_period_of_the_chain": [{"from": "4 W", "site_eV": 2.08, "jump_Å": 2.1, "through": "4 W", "converged_saddle_eV": 2.99}, {"from": "3 W", "site_eV": 2.57, "jump_Å": 0.8, "through": "2 W", "top_eV": 2.64}, {"from": "1 Si, 2 W", "site_eV": 1.55, "jump_Å": 1.6, "through": "1 Si, 3 W", "top_eV": 3.13}, {"from": "1 Si, 4 W", "site_eV": 2.22, "jump_Å": 0.3, "through": "1 Si, 4 W", "top_eV": 2.81}, {"from": "1 Si, 3 W", "site_eV": 2.42, "jump_Å": 0.2, "through": "1 Si, 3 W", "top_eV": 2.59}, {"from": "1 Si, 3 W", "site_eV": 2.05, "jump_Å": 1.6, "through": "1 Si, 4 W", "top_eV": 2.12}, {"from": "1 Si, 4 W", "site_eV": 0.87, "jump_Å": 2.1, "through": "1 Si, 2 W", "top_eV": 3.36}, {"from": "1 Si, 3 W", "site_eV": 2.97, "jump_Å": 1.4, "through": "1 Si, 3 W", "top_eV": 2.85}, {"from": "5 W", "site_eV": 1.75, "jump_Å": 1.5, "through": "3 W", "top_eV": 3.12}, {"from": "1 Si, 4 W", "site_eV": 2.37, "jump_Å": 0.7, "through": "1 Si, 4 W", "top_eV": 2.7}, {"from": "1 Si, 3 W", "site_eV": 2.61, "jump_Å": 1.1, "through": "1 Si, 2 W", "top_eV": 2.43}, {"from": "1 Si, 3 W", "site_eV": 0.33, "jump_Å": 1.8, "through": "1 Si, 4 W", "top_eV": 2.25}, {"from": "4 W", "site_eV": 2.25, "jump_Å": 0.2, "through": "4 W", "top_eV": 2.16}]}}}}, "doubts": ["The chain is one on which the added N atom itself travels. Trading places with the host's own N wasn't searched, and may be easier.", "Some of these results are doubtful; see the notes after them."], "notes_on_the_results": {"doubts": ["In cell 2, some or all of the glass's moves at the lowest site lead, without the guest, to a state 1.01 eV lower in r²SCAN. That energy counts from the lower glass, and the values that rest on it are unsure by as much.", "In cell 3, DFT didn't join one of the chain's converged saddles to both sites of its hop, so that hop may have a higher one.", "The mean activation energies are over only 2 of the 3 cells."]}, "run_times": ["r²SCAN relaxation of the glass alone, in VASP, 3 runs (112 atoms): 455 to 638 s each on 16 vCPUs (AMD EPYC).", "a map of the guest's sites and hops on the learned potential PET-MAD-S 1.6, 3 runs (113 atoms): 3,071 to 8,352 s each on 32 vCPUs (AMD EPYC, Intel Xeon).", "r²SCAN single points, relaxations and vibrations at the guest's sites, in VASP, 3 runs (113 atoms): 1,785 to 2,587 s each on 32 vCPUs (AMD EPYC, Intel Xeon).", "final r²SCAN single point without spin, in VASP, 9 runs (112 to 113 atoms): 584 to 1,381 s each on 32 vCPUs (AMD EPYC, Intel Xeon).", "final r²SCAN single point with spin, in VASP, 5 runs (112 to 113 atoms): 1,267 to 2,889 s each on 32 vCPUs (AMD EPYC, Intel Xeon).", "r²SCAN single points with and without spin, in VASP, 6 runs (112 to 113 atoms): 427 to 513 s each on 16 vCPUs (AMD EPYC).", "final PBEsol single point without spin, in VASP, 9 runs (112 to 113 atoms): 237 to 424 s each on 32 vCPUs (AMD EPYC, Intel Xeon).", "final RPBE single point without spin, in VASP, 9 runs (112 to 113 atoms): 321 to 515 s each on 32 vCPUs (AMD EPYC, Intel Xeon).", "r²SCAN relaxation of the glass with its guest taken out, in VASP, 8 runs (112 atoms): 554 to 1,625 s each on 16 vCPUs (AMD EPYC, Intel Xeon).", "r²SCAN single points, saddles and vibrations along the guest's chains of hops, in VASP, 3 runs (113 atoms): 10,488 to 25,048 s each on 32 vCPUs (AMD EPYC, Intel Xeon).", "r²SCAN single points of the guest's gas or crystal, in VASP (2 atoms): 238 s on 16 vCPUs (Intel Xeon).", "PBEsol single points of the guest's gas or crystal, in VASP (2 atoms): 214 s on 16 vCPUs (AMD EPYC).", "RPBE single points of the guest's gas or crystal, in VASP (2 atoms): 328 s on 16 vCPUs (AMD EPYC)."]}